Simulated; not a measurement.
{"formula": "Bi4Ti3O12", "space_group": "Cc", "property": "Seebeck coefficient against doping and temperature", "of": {"carriers": "holes"}, "method": {"name": "Boltzmann equation at a constant relaxation time, on r²SCAN's bands with spin–orbit coupling", "program": "The DFT code and BoltzTraP2 26.3.1", "known_error": "In our only tests with gaps over 1 eV in r²SCAN, on three oxides and TiCoSb, whose gaps reach 2.2 eV, it fell short of all 14 measured coefficients, typically by a third. Our checks add no k-points between the lines that a note describes, so a value can occasionally be off by several times what they show, above all where many bands cross near an edge, as in a supercell."}, "notes": ["Each mass is that of one parabolic band with as many holes and the same conductivity or Seebeck coefficient.", "While one sign of carrier conducts, the coefficient depends on how the relaxation time changes with energy, and not on its length. The second set of values has scattering in proportion to the density of states, which in doped crystals missed measurements by more, nearly always falling short, and sometimes had the wrong sign.", "Doping only moves the Fermi level in the static crystal's bands, which is crude at 10²¹ per cm³. Phonon drag and polarons are left out, and whether the crystal can be so doped or so heated isn't calculated.", "The remaining notes are on the crystal's structure and ground state.", "With spin–orbit coupling a gap in r²SCAN is usually too narrow, so it needn't be nearer the real one than the gap without."], "caution": "Some of these results are doubtful; see the notes after them.", "structure": {"cell": {"a": 33.182, "b": 5.397, "c": 5.457, "beta": 90.08}, "sites": [["Bi", "4a", 0, 0.2411, 0], ["Bi", "4a", 0.0768, 0.2506, 0.4926], ["Bi", "4a", 0.2231, 0.2552, 0.474], ["Bi", "4a", 0.3564, 0.2501, 0.4682], ["Ti", "4a", 0.161, 0.2487, 0.9239], ["Ti", "4a", 0.2917, 0.2468, 0.9266], ["Ti", "4a", 0.4182, 0.2478, 0.921], ["O", "4a", 0.0394, 0.4969, 0.2196], ["O", "4a", 0.0395, 0.0021, 0.7149], ["O", "4a", 0.1088, 0.2155, 0.9177], ["O", "4a", 0.1687, 0.4665, 0.6263], ["O", "4a", 0.1787, 0.0148, 0.1738], ["O", "4a", 0.234, 0.3142, 0.879], ["O", "4a", 0.2844, 0.0405, 0.6053], ["O", "4a", 0.3014, 0.4702, 0.1718], ["O", "4a", 0.3503, 0.1766, 0.8757], ["O", "4a", 0.4014, 0.4706, 0.1771], ["O", "4a", 0.4148, 0.0499, 0.6033], ["O", "4a", 0.471, 0.301, 0.9094]], "relaxed_in": "r²SCAN", "starting_structure": "a calculated one from the Materials Project"}, "values": {"net_doping_per_cm3": [1e+18, 1e+19, 1e+20, 1e+21], "seebeck_coefficient_microvolt_per_K": {"300 K": [694, 496, 301, 130], "600 K": [770, 571, 373, 178], "900 K": [799, 600, 402, 203]}, "seebeck_coefficient_with_scattering_by_density_of_states_microvolt_per_K": {"300 K": [648, 450, 256, 118], "600 K": [771, 573, 376, 195], "900 K": [809, 610, 412, 216]}, "seebeck_coefficient_by_axis_microvolt_per_K": {"best conducting": {"300 K": [682, 484, 288, 112], "600 K": [753, 555, 357, 162], "900 K": [786, 587, 389, 191]}, "second": {"300 K": [718, 520, 326, 157], "600 K": [792, 594, 396, 198], "900 K": [814, 615, 416, 215]}, "third": {"300 K": [668, 470, 280, null], "600 K": [null, null, null, null], "900 K": [null, null, null, null]}}, "conductivity_over_relaxation_time_1e18_per_ohm_m_s": {"300 K": [0.0054, 0.054, 0.52, 3.9], "600 K": [0.0036, 0.036, 0.36, 3.2], "900 K": [0.003, 0.03, 0.3, 2.8]}, "conductivity_over_relaxation_time_by_axis_1e18_per_ohm_m_s": {"best conducting": {"300 K": [0.011, 0.11, 1.0, 7.2], "600 K": [0.0063, 0.063, 0.61, 5.2], "900 K": [0.0049, 0.049, 0.48, 4.4]}, "second": {"300 K": [0.0056, 0.056, 0.54, 4.6], "600 K": [0.0046, 0.046, 0.45, 4.3], "900 K": [0.0042, 0.042, 0.42, 4.0]}, "third": {"300 K": [4.4e-05, 0.00044, 0.0041, null], "600 K": [null, null, null, null], "900 K": [null, null, null, null]}}, "fermi_level_below_the_valence_band_top_eV": {"300 K": [-0.15, -0.09, -0.03, 0.04], "600 K": [-0.36, -0.24, -0.12, 0.01], "900 K": [-0.58, -0.4, -0.22, -0.03]}, "conductivity_mass_in_electron_masses": {"300 K": [5.2, 5.2, 5.4, 7.1], "600 K": [7.8, 7.8, 7.9, 8.8], "900 K": [9.3, 9.3, 9.4, 10]}, "seebeck_mass_in_electron_masses": {"300 K": [4.7, 4.7, 4.8, 5.0], "600 K": [4.2, 4.2, 4.2, 4.0], "900 K": [3.5, 3.5, 3.5, 3.3]}, "highest_power_factor_over_relaxation_time_1e10_W_per_m_K2_s": {"300 K": 7.0, "600 K": 10, "900 K": 12}, "doping_at_that_power_factor_per_cm3": {"300 K": 6e+20, "600 K": 9e+20, "900 K": 1e+21}, "seebeck_coefficient_at_that_power_factor_microvolt_per_K": {"300 K": 168, "600 K": 188, "900 K": 203}, "gap_of_these_bands_eV": 2.54}, "ground_state": {"method": "r²SCAN", "program": "dft", "energy_above_hull_meV_per_atom": 0, "magnetic_order": "none"}, "notes_on_the_results": {"notes": ["The holes are so heavy that they may hop rather than move in bands, which the calculation assumes.", "The bands have a gap of 2.54 eV, against a gap of 2.76 eV without spin–orbit coupling.", "The sums count the calculated bands' states within 1.2 eV of the band edges, with BoltzTraP2's limit on the Fermi function's argument (fd._FD_XMAX) set to 60. For the second set, our script finds the mean squared velocity at each energy in bins of 0.005 meV, on up to eight randomly shifted k-meshes.", "BoltzTraP2 interpolated the bands from 693 k-points that symmetry leaves distinct, and misses further points near the edges by about 1 meV. The crystal's lattice planes lie up to 16.6 Å apart, so each k-point near a band edge was put on a line of 16 across the zone, at right angles to those planes. As a check, the sums were repeated with lines of half as many, and with a Fourier series that is smoother from one line to the next, each time with other random shifts. That changes the given tables of Seebeck coefficients and conductivities by 5% or less, with a coefficient's size taken as at least 86 μV/K and at most 500. Any that it changes by over 5%, or doesn't give, is null, as is an axis's coefficient wherever its conductivity is. So is any mass or power factor that rests on one, or itself changes by over 10%, or whose best doping isn't settled.", "The values without an axis are for grains of all orientations side by side. In so low a symmetry the axes are the conductivity's principal ones, which are found anew at each doping and temperature. It can conduct under 5% as well along the third as it does at best, so the coefficient there is of little use.", "The highest power factor is sought among the dopings of 10¹⁷ to 10²¹ per cm³ that give the coefficient the carriers' own sign, and leave the Fermi level within 0.5 eV of the gap. At 900 K it is still rising at one of those limits.", "The remaining notes are on the crystal's structure and ground state.", "The ground state's band edges weren't searched for again with spin–orbit coupling, so its gap with that may be too wide.", "Without spin–orbit coupling, a wide gap in r²SCAN of an oxide of Bi is typically within about 10% of the measured edge of absorption."]}, "run_times": {"this_property": ["r²SCAN+SOC single point with band energies, 4 runs (38 atoms, 25 k-points): from 99 s (bands at 17 k-points) to 3.0 min (bands at 71 k-points) on 16 vCPUs (AMD EPYC), summing to 9.1 min.", "r²SCAN+SOC single point with band energies, 5 runs (38 atoms, 25 k-points, bands at 109 k-points): 3.8 to 9.4 min each on 16 vCPUs (Intel Xeon), summing to 31 min.", "BoltzTraP2, band interpolation and Boltzmann transport, 3 runs (38 atoms, 54 bands): from 26 s (353 irreducible k-points) to 60 s (693 irreducible k-points) on 4 vCPUs (AMD EPYC), summing to 2.4 min.", "Together these used 11 vCPU-hours."]}}